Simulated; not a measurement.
{"formula": "Sn2(SO4)F2·H2O", "space_group": "P2_1/c", "property": "spin–orbit splittings at the band edges", "method": {"name": "r²SCAN with spin–orbit coupling", "program": "dft", "known_error": "In our tests on 11 semiconductors with no atom heavier than tellurium, r²SCAN's split-off energies were typically 5% under the measured ones (in Carrier and Wei, arXiv:cond-mat/0403409), while its gaps are usually too narrow, and its spin splittings have had only one test against measurement (Sakano et al., arXiv:1205.3005)."}, "notes": ["The bands, and so the gap, were made self-consistent with spin–orbit coupling, with no atom moved.", "The crystal has an inversion, which with time reversal keeps every level twofold, so no band's spins are split.", "Coordinates of k are in the reciprocal axes of the conventional cell.", "The remaining notes are on the crystal's structure and ground state.", "The gap in r²SCAN+rVV10 is typically 20 to 30% too narrow, by our tests."], "structure": {"cell": {"a": 6.911, "b": 12.603, "c": 7.169, "beta": 90.5}, "sites": [["Sn", "4e", 0.1708, 0.1801, 0.1609], ["Sn", "4e", 0.2603, 0.0166, 0.6735], ["H", "4e", 0.4415, 0.6803, 0.452], ["H", "4e", 0.446, 0.732, 0.2512], ["S", "4e", 0.2582, 0.5857, 0.7312], ["O", "4e", 0.081, 0.5906, 0.8421], ["O", "4e", 0.2485, 0.0024, 0.0933], ["O", "4e", 0.2924, 0.6863, 0.6309], ["O", "4e", 0.4222, 0.566, 0.8652], ["O", "4e", 0.4864, 0.1806, 0.1671], ["F", "4e", 0.2418, 0.1333, 0.4589], ["F", "4e", 0.2697, 0.1627, 0.8374]], "relaxed_in": "r²SCAN+rVV10", "starting_structure": "a calculated one from the Materials Project"}, "values": {"r²SCAN_gap_without_the_coupling_eV": 4.15, "r²SCAN_gap_with_the_coupling_eV": 4.11, "valence_top_at": "zone-boundary point k = (0.5, 0, 0)", "conduction_bottom_at": "near k = (0.35, 0, −0.5)", "valence_spin_splitting_meV": 0, "valence_spin_splitting_coefficient_α_eV_Å": 0, "conduction_spin_splitting_meV": 0, "conduction_spin_splitting_coefficient_α_eV_Å": 0}, "ground_state": {"method": "r²SCAN+rVV10", "program": "dft", "energy_above_hull_meV_per_atom": 81, "magnetic_order": "none"}, "notes_on_the_results": {"notes": ["Without the coupling, neither edge is a threefold level that lies clear of the other bands, so no split-off energy is given."]}, "run_times": {"this_property": ["r²SCAN single point, 2 runs (48 atoms): 7 s (16 k-points) and 40 s (64 k-points) on 16 vCPUs.", "r²SCAN single point with band energies, 3 runs (48 atoms, 16 k-points): from 20 s (bands at 43 k-points) to 26 s (bands at 69 k-points) on 16 vCPUs, summing to 68 s.", "r²SCAN+SOC single point with band energies (48 atoms, 16 k-points, with a search for the band edges over many further k-points): 75 s on 16 vCPUs (Intel Xeon).", "Together these used 51 vCPU-minutes."]}}